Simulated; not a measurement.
{"material": "amorphous SiO₂/largely crystalline HfO₂ with an oxide layer of 50% Gd and 50% P", "family": "dipole layers between amorphous silica and largely crystalline hafnia", "design": {"dopant": "P", "codopant": "Gd", "share": 50}, "added_cations_1e14_per_cm2": {"Gd": 3.63, "P": 3.63}, "method": "Learned potentials made this structure. NEP89 quenched the two films, and PET-MAD relaxed them, and then, with every mass set to 25 u, melted the middle of the stack at 5000 K, held it at 3200 K for 4.5 ps, cooled it to 1400 K in 9 ps and then to 100 K, and relaxed it. r²SCAN in VASP at 420 eV (PAW, Γ point, dipole correction) then relaxed it for up to 12 steps, towards 0.12 eV/Å. Atoms tagged 0 stayed where the potentials put them, and those tagged 2 moved as one body. A threshold shift is the vacuum step of a blank, which is the same stack with a layer of HfO₂, less this stack's. The learned potential is poor for open 4f shells, so it melted Y in place of Gd, and only the DFT relaxation tells the two apart. There Gd is trivalent, with its 4f electrons held in the core, so their levels are left out of the gap. In trials with P alone, no chain of bonds joined the silica to the hafnia in 3 of 16 cells. The shift of such a cell is that of two separate faces with the oxide between them, and not of a bonded gate stack. Our DFT code has no PAW file of Eu, Gd or Yb with 4f in the core, so VASP calculated these cells. The undoped ones are our DFT code's.", "check_against_measurements": "This method missed its check: for six elements, differences between mean shifts were 0.32 V off, where 0.25 was allowed and predicting no change gives 0.44. That supports a large change's direction, and not its size. The other quantities are unchecked. Measured with Gd alone, in other stacks: about −0.35 V from a cap of unknown dose, though +0.11 V without the gate's silicon overlayer (Caraveo-Frescas et al., Applied Physics Letters, 2012). No measured shift was compared for P.", "limits": "There is no silicon channel, gate metal or fixed charge, and the layer was put at the interface by hand. The potentials have no explicit long-range electrostatics. PET-MAD's energies favour large dipoles more than r²SCAN's do, so it probably exaggerates differences between layers. The slab's free faces can set its gap. The melt's height is fixed by an assumed volume for each oxide, which the added thickness mostly repeats.", "note": "This is one small glass. Its step scatters from glass to glass by 0.6 to 1.2 V, depending on the layer, so only the mean of many is a prediction. A state's shares are of its weight inside VASP's PAW spheres, and another division would give other shares.", "zero_of_the_shifts": "The blank only adds HfO₂ to HfO₂, which should shift nothing, yet its vacuum step lies 0.26 ± 0.05 V from that of the stack with no layer, for an unknown cause. So the zero of these shifts is unsure by about that much, and those from the blank were mostly more negative than the measured ones.", "threshold_shift_of_all_cells_V": {"mean": -0.364, "standard_error": 0.089, "cells": 127, "mean_from_the_stack_with_no_layer": -0.092}, "r2SCAN": {"vacuum_step_hafnia_less_silica_eV": -1.318, "slab_gap_eV": 4.221, "highest_filled_state_shares": {"Si": 0.0, "O": 0.93, "Hf": 0.04, "Gd": 0.03, "P": 0.0}, "lowest_empty_state_shares": {"Si": 0.0, "O": 0.15, "Hf": 0.85, "Gd": 0.0, "P": 0.0}, "threshold_shift_V": 0.697, "largest_force_left_eV_per_angstrom": 0.064, "dopants": {"Gd": {"effective_coordination_number": 5.05, "oxygen_bond_angstrom": 2.277, "share_of_its_oxygens_on_Si": 0.31, "share_of_its_oxygens_on_Hf": 0.5}, "P": {"effective_coordination_number": 3.89, "oxygen_bond_angstrom": 1.534, "share_of_its_oxygens_on_Si": 0.31, "share_of_its_oxygens_on_Hf": 0.44}}, "Si_O_Si_bridges": 43, "oxygens_on_one_Si": 10, "O_O_bonds": 0}, "structure_from_the_learned_potentials": {"cell_angstrom": [10.5, 10.5, 30.0], "elements": "Si O O Si Si O O O O Si O O O Si O Si O Si O O O O Si O Si Si Si Si O O Si O O O Si Si Si Si O O O O Si O O O Si O O O O O O O O Si O O O O O O O O O Si O Si O Si O Si O O O Hf O O Hf O Hf Hf Hf O O Hf Hf O Hf O O O Hf O Hf O O O O O Hf Hf O O Hf O Hf O O O O O O Hf Hf O O Hf O O O O O Hf O Hf O O O Hf O Hf O O O Hf Hf O O Hf O O O O Gd O Gd O P Gd O O O O O O O O P O O P O Gd P O O O", "tags": "011110101110101011011100011100110011010010000101001111111101111000100001212211212121211222211211112122212211112111122122121122222212211212112121111111111111111111111111", "positions_angstrom": [[6.169, 8.598, 8.557], [9.81, 10.401, 12.344], [9.905, 3.198, 9.722], [9.04, 10.01, 10.996], [7.742, 5.238, 12.641], [3.147, 6.063, 6.798], [3.033, 4.886, 10.84], [7.966, 6.501, 6.054], [5.546, 8.297, 10.05], [6.65, 8.298, 11.271], [8.337, 4.766, 11.186], [3.481, 0.656, 8.217], [6.327, 6.858, 15.157], [1.668, 5.991, 7.488], [1.99, 4.087, 17.533], [1.436, 3.488, 6.189], [4.654, 2.837, 11.66], [2.158, 2.125, 13.847], [7.749, 8.847, 8.748], [10.097, 3.325, 12.366], [3.56, 1.351, 14.109], [2.365, 7.266, 11.489], [9.06, 3.06, 6.534], [9.16, 4.525, 7.179], [2.323, 1.757, 8.405], [9.827, 4.176, 10.996], [5.653, 6.861, 13.691], [1.918, 6.05, 10.525], [2.502, 4.258, 5.176], [5.231, 5.897, 5.398], [8.701, 7.774, 9.516], [6.181, 5.65, 12.713], [0.892, 1.212, 8.927], [1.892, 6.64, 8.968], [4.165, 10.427, 13.642], [9.271, 3.294, 13.77], [6.396, 6.218, 6.542], [10.057, 0.466, 13.809], [6.425, 4.864, 7.479], [9.197, 1.808, 7.568], [6.035, 8.162, 12.748], [5.918, 7.503, 7.397], [6.14, 3.351, 6.902], [2.119, 2.193, 6.853], [5.834, 2.175, 7.971], [2.869, 2.679, 9.646], [3.899, 4.96, 5.825], [1.09, 0.913, 13.868], [10.445, 3.09, 5.594], [4.702, 3.563, 6.153], [1.496, 7.468, 13.927], [2.229, 2.834, 12.371], [0.457, 5.368, 10.852], [8.733, 6.356, 13.257], [4.022, 6.853, 13.65], [3.165, 3.302, 11.12], [5.311, 0.486, 12.619], [9.028, 0.717, 9.95], [7.493, 2.953, 6.019], [2.028, 3.01, 15.179], [7.724, 7.181, 10.694], [9.782, 8.711, 10.296], [9.21, 1.759, 14.296], [9.209, 6.753, 8.386], [0.376, 6.528, 6.567], [5.028, 0.92, 8.636], [7.51, 9.668, 11.365], [9.854, 1.72, 9.05], [5.696, 10.062, 8.136], [9.309, 6.097, 6.937], [1.32, 4.409, 7.548], [2.779, 7.708, 13.018], [7.35, 10.126, 23.007], [7.098, 3.214, 18.987], [2.097, 2.391, 24.772], [5.601, 3.762, 23.297], [2.226, 6.223, 20.982], [3.159, 8.702, 16.927], [3.852, 6.346, 24.4], [2.065, 8.711, 21.225], [2.1, 3.761, 23.299], [5.802, 9.815, 19.372], [9.1, 9.012, 23.3], [7.445, 0.552, 19.253], [5.603, 5.2, 24.823], [7.418, 2.024, 20.706], [0.49, 7.352, 20.75], [7.349, 7.6, 22.815], [0.352, 6.347, 24.4], [0.348, 7.599, 22.815], [9.1, 7.642, 24.773], [5.708, 8.746, 21.139], [1.932, 9.794, 18.56], [5.602, 10.45, 24.822], [2.213, 4.773, 19.42], [3.358, 0.583, 17.118], [9.154, 6.275, 20.951], [7.33, 5.853, 19.199], [2.097, 7.64, 24.775], [0.296, 0.607, 18.908], [2.1, 9.011, 23.301], [7.352, 6.347, 24.399], [3.845, 7.599, 22.816], [9.23, 0.982, 20.886], [0.35, 1.098, 24.397], [0.35, 10.125, 23.009], [0.497, 1.92, 20.507], [3.801, 9.08, 19.383], [2.086, 3.418, 21.044], [0.044, 3.264, 19.127], [0.346, 2.349, 22.813], [7.376, 8.458, 19.068], [0.488, 5.826, 19.312], [9.21, 4.859, 19.488], [7.386, 7.308, 20.753], [9.1, 10.45, 24.823], [3.844, 2.349, 22.814], [5.558, 4.818, 19.555], [0.352, 4.876, 23.01], [2.101, 10.449, 24.824], [4.012, 3.334, 19.092], [5.598, 2.392, 24.768], [5.576, 6.258, 20.97], [3.801, 7.5, 20.71], [2.103, 5.199, 24.824], [3.851, 1.098, 24.398], [9.098, 2.392, 24.769], [3.851, 4.875, 23.01], [5.598, 7.642, 24.771], [9.101, 3.763, 23.297], [6.236, 4.572, 17.212], [7.351, 1.098, 24.396], [3.85, 10.125, 23.01], [8.829, 3.55, 21.09], [2.382, 0.95, 20.092], [5.6, 9.013, 23.299], [3.867, 2.136, 20.727], [7.346, 2.351, 22.812], [5.638, 3.506, 21.151], [9.147, 9.946, 19.399], [9.102, 5.2, 24.823], [9.079, 8.781, 21.119], [7.351, 4.878, 23.007], [4.613, 9.841, 15.116], [3.593, 2.792, 16.785], [8.89, 9.881, 17.283], [10.45, 3.407, 16.804], [7.054, 2.033, 11.641], [5.665, 1.619, 11.564], [10.318, 6.448, 14.563], [9.678, 9.764, 14.851], [8.197, 2.793, 16.774], [5.74, 2.178, 17.019], [5.48, 9.698, 17.357], [9.526, 7.745, 16.216], [0.411, 8.583, 19.139], [0.818, 9.583, 16.709], [7.809, 3.923, 13.628], [6.867, 3.124, 17.378], [3.894, 5.952, 19.114], [9.196, 5.17, 17.42], [9.887, 9.262, 16.33], [5.18, 0.936, 10.246], [7.52, 6.553, 16.961], [4.15, 9.786, 16.613], [3.244, 9.305, 12.958], [5.452, 0.956, 20.604], [10.112, 4.236, 14.811]]}, "structure_after_r2SCAN": {"cell_angstrom": [10.5, 10.5, 30.0], "elements": "Si O O Si Si O O O O Si O O O Si O Si O Si O O O O Si O Si Si Si Si O O Si O O O Si Si Si Si O O O O Si O O O Si O O O O O O O O Si O O O O O O O O O Si O Si O Si O Si O O O Hf O O Hf O Hf Hf Hf O O Hf Hf O Hf O O O Hf O Hf O O O O O Hf Hf O O Hf O Hf O O O O O O Hf Hf O O Hf O O O O O Hf O Hf O O O Hf O Hf O O O Hf Hf O O Hf O O O O Gd O Gd O P Gd O O O O O O O O P O O P O Gd P O O O", "tags": "011110101110101011011100011100110011010010000101001111111101111000100001212211212121211222211211112122212211112111122122121122222212211212112121111111111111111111111111", "positions_angstrom": [[6.169, 8.598, 8.557], [9.663, 10.509, 12.302], [9.905, 3.216, 9.668], [8.967, 10.029, 10.957], [7.708, 5.256, 12.586], [3.147, 6.063, 6.798], [3.029, 4.919, 10.83], [7.966, 6.501, 6.054], [5.511, 8.276, 10.025], [6.611, 8.289, 11.243], [8.334, 4.79, 11.138], [3.481, 0.656, 8.217], [6.236, 6.852, 15.104], [1.668, 5.991, 7.488], [2.03, 4.132, 17.314], [1.436, 3.488, 6.189], [4.682, 2.888, 11.608], [2.128, 2.054, 13.728], [7.749, 8.847, 8.748], [10.11, 3.315, 12.27], [3.575, 1.393, 14.079], [2.336, 7.316, 11.438], [9.06, 3.06, 6.534], [9.16, 4.525, 7.179], [2.323, 1.757, 8.405], [9.819, 4.199, 10.931], [5.59, 6.855, 13.637], [1.91, 6.075, 10.512], [2.502, 4.258, 5.176], [5.231, 5.897, 5.398], [8.692, 7.766, 9.516], [6.133, 5.63, 12.676], [0.892, 1.212, 8.927], [1.892, 6.64, 8.968], [4.202, 10.477, 13.568], [9.329, 3.368, 13.687], [6.396, 6.218, 6.542], [10.094, 0.499, 13.735], [6.425, 4.864, 7.479], [9.197, 1.808, 7.568], [6.006, 8.155, 12.716], [5.918, 7.503, 7.397], [6.14, 3.351, 6.902], [2.119, 2.193, 6.853], [5.834, 2.175, 7.971], [2.883, 2.715, 9.605], [3.899, 4.96, 5.825], [1.168, 0.765, 13.625], [10.445, 3.09, 5.594], [4.702, 3.563, 6.153], [1.464, 7.701, 13.839], [2.246, 2.825, 12.297], [0.443, 5.396, 10.816], [8.652, 6.41, 13.213], [3.958, 6.892, 13.575], [3.187, 3.336, 11.073], [5.37, 0.589, 12.611], [8.988, 0.71, 9.891], [7.493, 2.953, 6.019], [1.844, 2.873, 15.073], [7.69, 7.175, 10.674], [9.744, 8.713, 10.325], [9.433, 1.867, 14.328], [9.209, 6.753, 8.386], [0.376, 6.528, 6.567], [5.028, 0.92, 8.636], [7.439, 9.677, 11.316], [9.854, 1.72, 9.05], [5.696, 10.062, 8.136], [9.309, 6.097, 6.937], [1.32, 4.409, 7.548], [2.766, 7.818, 12.936], [7.366, 10.102, 22.77], [7.096, 3.154, 18.79], [2.112, 2.366, 24.536], [5.616, 3.738, 23.061], [2.246, 6.211, 20.76], [3.139, 8.692, 16.811], [3.868, 6.322, 24.164], [2.06, 8.705, 20.973], [2.116, 3.736, 23.063], [5.827, 9.782, 19.199], [9.115, 8.988, 23.063], [7.461, 0.496, 19.123], [5.619, 5.176, 24.587], [7.43, 2.001, 20.5], [0.506, 7.318, 20.525], [7.365, 7.576, 22.579], [0.368, 6.323, 24.164], [0.363, 7.575, 22.579], [9.116, 7.618, 24.536], [5.752, 8.715, 20.935], [1.952, 9.779, 18.478], [5.618, 10.426, 24.586], [2.239, 4.764, 19.195], [3.388, 0.572, 17.015], [9.186, 6.257, 20.722], [7.35, 5.779, 19.057], [2.113, 7.616, 24.538], [0.337, 0.588, 18.8], [2.115, 8.987, 23.065], [7.368, 6.323, 24.163], [3.861, 7.575, 22.58], [9.247, 0.982, 20.706], [0.366, 1.074, 24.161], [0.366, 10.101, 22.773], [0.504, 1.941, 20.33], [3.841, 9.052, 19.226], [2.108, 3.413, 20.841], [0.096, 3.263, 18.924], [0.362, 2.325, 22.577], [7.373, 8.384, 18.834], [0.523, 5.813, 19.096], [9.256, 4.845, 19.266], [7.404, 7.263, 20.541], [9.116, 10.426, 24.587], [3.86, 2.325, 22.577], [5.566, 4.785, 19.34], [0.368, 4.852, 22.774], [2.117, 10.425, 24.587], [4.01, 3.327, 18.884], [5.613, 2.368, 24.532], [5.584, 6.234, 20.753], [3.832, 7.45, 20.49], [2.119, 5.175, 24.588], [3.866, 1.074, 24.162], [9.113, 2.368, 24.532], [3.866, 4.851, 22.773], [5.614, 7.617, 24.535], [9.116, 3.739, 23.061], [6.206, 4.546, 17.074], [7.367, 1.074, 24.16], [3.865, 10.101, 22.773], [8.869, 3.518, 20.866], [2.407, 0.945, 19.93], [5.616, 8.989, 23.062], [3.882, 2.13, 20.511], [7.362, 2.327, 22.576], [5.649, 3.486, 20.936], [9.189, 9.958, 19.253], [9.117, 5.176, 24.587], [9.071, 8.752, 20.917], [7.367, 4.854, 22.771], [4.598, 9.825, 15.013], [3.62, 2.794, 16.551], [8.911, 10.018, 17.169], [10.491, 3.37, 16.576], [7.082, 2.098, 11.555], [5.697, 1.679, 11.52], [10.309, 6.594, 14.487], [9.674, 9.812, 14.765], [8.199, 2.838, 16.58], [5.776, 2.144, 16.803], [5.485, 9.651, 17.208], [9.522, 7.851, 16.182], [0.396, 8.564, 18.94], [0.833, 9.692, 16.595], [7.833, 3.921, 13.553], [6.867, 3.111, 17.188], [3.919, 5.94, 18.906], [9.204, 5.207, 17.241], [9.904, 9.36, 16.247], [5.175, 0.957, 10.244], [7.51, 6.656, 16.884], [4.138, 9.766, 16.505], [3.317, 9.38, 12.804], [5.443, 0.941, 20.369], [10.15, 4.39, 14.652]]}, "run_times": ["melt and quench of 2 cells with the learned potential PET-MAD, 64 runs (168 atoms): 2,026 to 5,715 s each on 4 vCPUs (AMD EPYC, Intel Xeon).", "r²SCAN relaxation in VASP, 127 runs (168 atoms): 1,042 to 12,945 s each on 16 vCPUs (AMD EPYC, Intel Xeon).", "HSE06 single point in VASP, 4 runs (168 atoms): 2,112 to 3,821 s each on 16 vCPUs (AMD EPYC)."]}